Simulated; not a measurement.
{"formula": "V4Ge2N", "space_group": "Pbam", "property": "orbital make-up of the electronic states", "method": {"name": "r²SCAN, with Löwdin's projections of the states", "program": "our DFT code", "known_error": "In our tests on 61 crystals, our DFT code and VASP agreed within 0.05 eV on a centre and 1 point on a share nine times in ten, but another choice of orbitals often changes a share by 10 to 60% of itself, and typically moves a centre by 0.1 eV, or by 0.3 for an early metal's d and 0.7 for a metal's p."}, "notes": ["Our DFT code projects the states on free atoms' orbitals, made orthogonal by Löwdin's method, and our own script averages over energy, so counts and shares are approximate.", "A shell's centre is the mean energy of the middle 80% of its filled states, over all its element's atoms, and its marks are the means around their 10% and 90% points. Its count includes its share of the bonds, so a formally empty shell has one too.", "What a shell has below the lowest energy that is counted, as in the 2s bands of N, O and F, is left out, so its count can be short.", "Energies are from the Fermi level, and states are counted down to −12 eV, or −17 for Ge 4s. A shell may have gaps between its marks, so its centre is a mean and needn't be a level. Weight in a distant band can pull a mark far out, and the centre too.", "Densities of states are of both spins, and are converged to about 5%, except beside narrow peaks and in dips. Those at the Fermi level are averaged over about 0.1 eV, so beside a steep edge they take in its tail.", "The rest of the states lies in shells that aren't named, such as most elements' outer s, or in no orbital, as between the atoms. Most metals' empty p shells aren't projected on, so their neighbours' counts and shares take in part of that weight.", "The remaining notes are on the crystal's structure and ground state.", "r²SCAN can give a metal moments that are too large, or that the real one lacks, and can choose the wrong order."], "structure": {"cell": {"a": 6.532, "b": 9.092, "c": 2.986}, "sites": [["V", "4g", 0.1768, 0.0769, 0], ["V", "4h", 0.1379, 0.8063, 0.5], ["Ge", "4g", 0.0626, 0.3623, 0], ["N", "2b", 0, 0, 0.5]], "relaxed_in": "r²SCAN", "starting_structure": "a calculated one from the Alexandria database"}, "values": {"filled_shells": {"V 3d": {"electrons_per_atom": 3.9, "centre_eV": -2.07, "lower_mark_eV": -5.8, "upper_mark_eV": -0.4}, "Ge 4s": {"electrons_per_atom": 1.4, "centre_eV": -9.52, "lower_mark_eV": -11.5, "upper_mark_eV": -5.5}, "Ge 4p": {"electrons_per_atom": 3.0, "centre_eV": -3.77, "lower_mark_eV": -7.2, "upper_mark_eV": -1.8}, "N 2p": {"electrons_per_atom": 4.1, "centre_eV": -6.26, "lower_mark_eV": -7.0, "upper_mark_eV": -4.7}}, "states_at_the_fermi_level_per_eV_per_atom": 0.49, "mean_states_per_eV_per_atom_in_ranges_from_the_fermi_level": {"−1.5 to 0 eV": 0.72, "−0.3 to 0 eV": 0.63, "0 to 0.3 eV": 0.52, "0 to 1.5 eV": 0.9}, "shares_at_the_fermi_level_percent": {"V 3d": 89, "Ge 4p": 6, "N 2p": 1, "the rest": 4}, "states_at_the_fermi_level_per_eV_per_atom_of_its_element": {"V 3d": 0.76, "Ge 4s": 0.007, "Ge 4p": 0.1, "N 2p": 0.046}}, "ground_state": {"method": "r²SCAN", "program": "our DFT code", "energy_above_hull_meV_per_atom": 35, "magnetic_order": "antiferromagnetic"}, "notes_on_the_results": {"notes": ["Within 1.5 eV of the Fermi level the density of states, per eV and atom and averaged over about 0.1 eV, is highest (1.31) at +1.30 eV. Within 1.5 eV of the Fermi level it is lowest (0.48) at +0.10 eV."]}, "run_times": {"this_property": ["Our DFT code, r²SCAN single point with density of states (28 atoms, 144 k-points, 880-point k-mesh for the density of states, spin-polarised): 4.1 min on 16 vCPUs (AMD EPYC)."]}}